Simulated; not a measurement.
{"formula": "SmZnPO", "space_group": "R-3m", "property": "infrared spectrum", "method": {"name": "r²SCAN, from the harmonic vibrations at Γ and the Born charges", "program": "our DFT code", "known_error": "In our tests of r²SCAN on 200 measured infrared and Raman lines of 41 crystals, half of the frequencies were within 1.6% and nine in ten within 7%, soft ones worst, but no intensity was compared with a measurement; none of those tests used our PAW files with 4f in the core."}, "notes": ["By symmetry, the optical modes are 4A1g + 4Eg, seen in Raman spectra alone; and 3A2u + 3Eu, seen in infrared spectra alone.", "Only a few kinds of bond are examined in naming a mode's motion, so it may also stretch others.", "The lines are at their harmonic, transverse frequencies. Stability away from Γ wasn't calculated. Intensities are areas, averaged over directions and for a mole of the formula as it's written. A relative one has the largest as 100, and is null where symmetry forbids the line. Brackets give the direction of the field that is absorbed. Only the main shares of the kinetic energy are given.", "The remaining notes are on the crystal's structure and ground state.", "Sm is calculated as trivalent, with its 4f electrons held in the core, so their moment and levels are left out. Its PAW file is pslibrary's, regenerated with an added f projector that was set by agreement with VASP.", "Sm's empty 4f level may really lie below the conduction band, and narrow the gap.", "The gap in r²SCAN is typically 20 to 30% too narrow, by our tests."], "caution": "Some of these results are doubtful; see the notes after them.", "values": {"infrared_active_lines": 6, "strongest_line_cm-1": 283, "its_intensity_km_per_mol": 966, "total_intensity_km_per_mol": 3191, "highest_polar_longitudinal_frequency_cm-1": 547, "lines": [{"frequency_cm-1": 78, "symmetry": "Eg", "relative_intensity": null, "raman_active": true, "kinetic_energy": "Zn 47%, Sm 33%, P 19%"}, {"frequency_cm-1": 88, "symmetry": "Eu (⊥ c)", "relative_intensity": 3, "raman_active": false, "kinetic_energy": "Zn 50%, Sm 35%"}, {"frequency_cm-1": 112, "symmetry": "Eg", "relative_intensity": null, "raman_active": true, "kinetic_energy": "Sm 65%, Zn 28%"}, {"frequency_cm-1": 133, "symmetry": "A1g", "relative_intensity": null, "raman_active": true, "kinetic_energy": "Zn 98%"}, {"frequency_cm-1": 136, "symmetry": "A2u (∥ c)", "relative_intensity": 3, "raman_active": false, "kinetic_energy": "Zn 53%, Sm 35%"}, {"frequency_cm-1": 183, "symmetry": "A1g", "relative_intensity": null, "raman_active": true, "kinetic_energy": "Sm 92%"}, {"frequency_cm-1": 226, "symmetry": "A2u (∥ c)", "relative_intensity": 71, "raman_active": false, "kinetic_energy": "P 66%, Zn 21%", "motion": "stretches Zn–P"}, {"frequency_cm-1": 283, "symmetry": "Eu (⊥ c)", "relative_intensity": 100, "raman_active": false, "kinetic_energy": "P 72%, Zn 25%", "motion": "stretches Zn–P"}, {"frequency_cm-1": 294, "symmetry": "Eg", "relative_intensity": null, "raman_active": true, "kinetic_energy": "P 73%, Zn 25%", "motion": "stretches Zn–P"}, {"frequency_cm-1": 322, "symmetry": "A1g", "relative_intensity": null, "raman_active": true, "kinetic_energy": "P 94%", "motion": "stretches Zn–P"}, {"frequency_cm-1": 340, "symmetry": "Eu (⊥ c)", "relative_intensity": 84, "raman_active": false, "kinetic_energy": "O 90%", "motion": "stretches Sm–O"}, {"frequency_cm-1": 401, "symmetry": "Eg", "relative_intensity": null, "raman_active": true, "kinetic_energy": "O 97%", "motion": "stretches Sm–O"}, {"frequency_cm-1": 443, "symmetry": "A1g", "relative_intensity": null, "raman_active": true, "kinetic_energy": "O 99%", "motion": "stretches Sm–O"}, {"frequency_cm-1": 450, "symmetry": "A2u (∥ c)", "relative_intensity": 69, "raman_active": false, "kinetic_energy": "O 82%", "motion": "stretches Sm–O"}]}, "structure": {"cell": {"a": 3.936, "c": 30.774}, "sites": [["Sm", "6c", 0, 0, 0.1192], ["Zn", "6c", 0, 0, 0.3038], ["P", "6c", 0, 0, 0.3863], ["O", "6c", 0, 0, 0.1947]], "relaxed_in": "r²SCAN", "starting_structure": "a calculated one from the Materials Project"}, "ground_state": {"method": "r²SCAN", "program": "our DFT code", "energy_above_hull_meV_per_atom": 0, "magnetic_order_without_4f_moments": "none"}, "notes_on_the_results": {"notes": ["The second strongest line, at 340 cm⁻¹, is 84% as strong as the strongest, so a small error could make them change places.", "The Born charges, as means over directions and each element's atoms, are 4.35 for Sm, 1.67 for Zn, −2.80 for P and −3.21 for O. A line's dipole needn't follow from the mean Born charges, since their principal values run from 1.26 to 1.87 for Zn.", "The remaining notes are on the crystal's structure and ground state.", "Learned potentials relaxed some other structures of this formula and put them higher, and DFT didn't calculate them, so one may still be lower."]}, "run_times": {"this_property": ["Our DFT code, r²SCAN DFPT Γ-point phonons, permittivity and Born charges with their ground state (8 atoms, 121 k-points, 864-point k-mesh for the field's response in a reduced basis, 2,560-point k-mesh for the sum of the electric susceptibility): 5.6 min on 16 vCPUs (AMD EPYC)."]}}